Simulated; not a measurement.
{"formula": "SrCa2YAu4", "space_group": "R-3m", "property": "relaxed structure and formation energy", "method": {"name": "r²SCAN", "program": "our DFT code", "known_error": "On alloys and other crystals with few anions or none in our tests, it missed measured formation enthalpies by 0.05 eV per atom and volumes by 1.5% on average. Its competing phases and elements may have used any of our builds. Put on one zero, their energies agreed within 0.13 meV per atom in nine of ten, but about one magnetic run in fifty ended in another state."}, "notes": ["A learned potential took the relaxation's first steps, and DFT finished it. No distortion of lower symmetry was looked for, except any that an order of spins or orbitals brings, so the crystal may be unstable against one.", "The values with spin–orbit coupling rest on a further run, with no atom moved. All the others leave it out. In our tests on six compounds, our DFT code and VASP differed by 0.01 eV per atom on average in the coupling's effect on the formation energy.", "The hull is built from a list of measured and predicted phases of these elements, in the same method. Most of those were relaxed by a learned potential and then loosely by DFT, which in a few left the potential's cell as it was.", "In our tests the cohesive energies of 22 transition metals missed by 0.4 eV per atom on average, and a compound carries its elements' errors in proportion.", "The states at the Fermi level are averaged over about 0.1 eV.", "A label such as Au1 counts that element's sites, in the structure's order.", "Our list of phases has no other structure of this formula, so none was compared."], "values": {"formation_energy_eV_per_atom": -0.825, "energy_above_hull_meV_per_atom": 46, "cohesive_energy_eV_per_atom": 3.8, "band_gap_eV": 0.0, "states_at_fermi_level_per_eV_per_atom": 0.6, "unenhanced_sommerfeld_coefficient_mJ_per_K2_per_mol_of_atoms": 1.41, "density_g_per_cm3": 8.93, "volume_Å3_per_atom": 24.28, "magnetic_order": "none", "formation_energy_with_spin_orbit_eV_per_atom": -0.84, "band_gap_with_spin_orbit_eV": 0.0, "states_at_fermi_level_with_spin_orbit_per_eV_per_atom": 0.65, "dimensions_of_bonding": 3, "is_polar": false, "nearest_neighbours_Å": {"Y–Au": 2.99, "Ca–Au": 3.02, "Sr–Au": 3.22}, "neighbours": {"Sr": "8 Au (6 at 3.22 and 2 at 3.37 Å) and 6 Ca at 3.66 Å", "Ca": "8 Au at 3.02 to 3.42 Å, 3 Y at 3.64 Å and 3 Sr at 3.66 Å", "Y": "8 Au (2 at 2.99 and 6 at 3.09 Å) [cube]", "Au1": "4 Ca (1 at 3.02 and 3 at 3.20 Å), 3 Y at 3.09 Å, 1 Sr at 3.37 Å and 3 Au at 3.46 Å", "Au2": "1 Y at 2.99 Å, 4 Ca (3 at 3.08 and 1 at 3.42 Å) and 3 Sr at 3.22 Å"}, "lowest_mixture_of_other_formulas": [{"formula": "CaAu", "space_group": "P2_1/m", "share_of_atoms": 0.5, "formation_energy_eV_per_atom": -0.853, "structure_is_by_analogy": true}, {"formula": "SrAu", "space_group": "P2_1/m", "share_of_atoms": 0.25, "formation_energy_eV_per_atom": -0.822, "structure_is_from": "the Materials Project"}, {"formula": "YAu", "space_group": "Cmcm", "share_of_atoms": 0.25, "formation_energy_eV_per_atom": -0.957, "structure_is_from": "the Materials Project"}], "energy_above_that_mixture_meV_per_atom": 46}, "structure": {"cell": {"a": 5.126, "c": 25.605}, "sites": [["Sr", "3a", 0, 0, 0], ["Ca", "6c", 0, 0, 0.2495], ["Y", "3b", 0, 0, 0.5], ["Au", "6c", 0, 0, 0.1316], ["Au", "6c", 0, 0, 0.3832]], "relaxed_in": "r²SCAN", "before_relaxation": {"source": "a calculated one from the Alexandria database", "space_group": "R-3m", "cell": {"a": 5.183, "c": 25.717}, "sites": [["Sr", "3a", 0, 0, 0], ["Ca", "6c", 0, 0, 0.2497], ["Y", "3b", 0, 0, 0.5], ["Au", "6c", 0, 0, 0.1318], ["Au", "6c", 0, 0, 0.3824]]}}, "notes_on_the_results": {"notes": ["The formation energy is relative to fcc Sr (ferromagnetic in r²SCAN, unlike the real metal; the moments lower that metal by about 8 meV per Sr atom), fcc Ca, hcp Y (ferromagnetic in r²SCAN, unlike the real metal; the moments lower that metal by about 40 meV per Y atom) and fcc Au.", "No lower state came from starting with parallel spins."]}, "run_times": {"relaxation_and_ground_state": ["The learned potential PET-MAD, first guess at the structure, which DFT may not use (8 atoms): 10 s on 4 vCPUs (AMD EPYC).", "Our DFT code, r²SCAN single point, 5 runs (8 atoms): from 8 s (49 k-points, spin-polarised) to 18 s (500 k-points) on 4 vCPUs (AMD EPYC), summing to 64 s.", "Our DFT code, r²SCAN relaxation (8 atoms, 196 k-points, 5 steps): 19 s on 4 vCPUs (AMD EPYC).", "Our DFT code, r²SCAN single point with band energies (8 atoms, 256 k-points, bands at 150 k-points): 14 s on 16 vCPUs (AMD EPYC).", "Our DFT code, r²SCAN single point with density of states (8 atoms, 108 k-points, 864-point k-mesh for the density of states): 21 s on 4 vCPUs (AMD EPYC).", "Our DFT code, r²SCAN+SOC single point with density of states (8 atoms, 108 k-points, 864-point k-mesh for the density of states): 24 s on 16 vCPUs (AMD EPYC).", "Together these used 18 vCPU-minutes."]}}